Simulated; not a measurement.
{"formula": "Na2S2", "space_group": "P6_3/mmc", "property": "relaxed structure and ground state", "method": {"name": "BLYP", "program": "dft", "in_general": "The crystal is relaxed with density functional theory in a plane-wave PAW code, using BLYP, a GGA functional, with spin. DFT starts from a learned potential's guess (PET-MAD or PET-OMat) where that lies near the starting structure, and from the starting structure too where the guess goes far. A few collinear magnetic orders are tried wherever a moment survives, and the relaxation keeps the starting symmetry unless such an order lowers it. All this is at 0 K, for perfectly ordered crystals, without zero-point energy, spin–orbit coupling, a Hubbard U or long-range dispersion forces.", "caveats": ["This is β-Na₂S₂, one of its two hexagonal forms."]}, "notes": ["Its formula, as written here, counts as 2 formula units."], "structure": {"cell": {"a": 4.557, "c": 10.551}, "sites": [["Na", "2a", 0, 0, 0], ["Na", "2c", "1/3", "2/3", 0.25], ["S", "4f", "1/3", "2/3", 0.6451]], "relaxed_in": "BLYP", "starting_structure": "a calculated one from the Materials Project", "before_relaxation": {"space_group": "P6_3/mmc", "cell": {"a": 4.452, "c": 10.176}, "sites": [["Na", "2a", 0, 0, 0], ["Na", "2c", "1/3", "2/3", 0.25], ["S", "4f", "1/3", "2/3", 0.6442]]}}, "values": {"volume_Å3_per_atom": 23.72, "density_g_per_cm3": 1.93, "formation_energy_eV_per_atom": -0.936, "band_gap_eV": 1.11, "least_direct_gap_eV": 1.11, "magnetic_order": "none"}, "notes_on_the_results": {"notes": ["Relaxed Na₂S₂ (its formula unit is taken as NaS): space group P6_3/mmc, 8 atoms in the primitive cell, 23.72 Å³ per atom, 1.93 g/cm³", "Neighbours: Na1 has 6 S at 3.04 Å [NaS₆ octahedron, angles 83 to 97°]. Na2 has 6 S at 2.85 Å. S has 1 S at 2.21 Å and 6 Na (3 at 2.85 and 3 at 3.04 Å). The shortest Na–Na distance is 3.73 Å.", "Formation energy: −0.936 eV per atom, from bcc Na (space group Im-3m) and orthorhombic S₈ (space group Fddd).", "Magnetism: no moments survive from a start with parallel spins.", "Band gap (BLYP): 1.11 eV, direct, at Γ."]}, "run_times": {"this_calculation": ["BLYP single point, 2 runs (8 atoms): 3 s (75 k-points, spin-polarised) and 10 s (256 k-points) on 4 vCPUs.", "BLYP relaxation (8 atoms, 75 k-points, 6 steps): 4 s on 4 vCPUs (AMD EPYC).", "BLYP single point with band energies, 2 runs (8 atoms, 75 k-points): 3 s (bands at 45 k-points) and 5 s (bands at 3 k-points) on 4 vCPUs.", "Together these used 1.7 vCPU-minutes."]}}